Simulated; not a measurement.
{"formula": "BaYbMgAs2", "space_group": "Cmc2_1", "property": "Bader charges", "method": {"name": "r²SCAN+rVV10, with Bader's analysis of the density", "program": "our DFT code", "known_error": "In our tests on over 100 crystals, our DFT code's and VASP's mean charges of an element differed by 0.01 e in the median, and by about 0.3 e at most, in perchlorates, where our DFT code's match a calculation with all the electrons."}, "notes": ["A Bader charge is not an oxidation state: in a salt it's usually smaller, and in an alloy it also counts how the atoms share the space.", "Our own script averages the atoms' charges, and gives any maximum of the density on a bond between two like atoms of a non-metal or metalloid to those atoms.", "Electrons between the atoms, as in an electride, count as an atom's unless the density has a maximum there.", "The values leave out spin–orbit coupling.", "The remaining notes are on the crystal's structure and ground state.", "r²SCAN binds trivalent Yb too weakly, by about 0.6 eV for each Yb atom beyond its usual error, and divalent YbCl₂ by 0.4, in our tests against measurement."], "caution": "The crystal's structure or ground state is in some doubt; see the notes after the results.", "values": {"mean_charges_e": {"Ba": 1.3, "Yb": 1.35, "Mg": 1.55, "As": -2.1}, "mean_basin_volumes_Å3": {"Ba": 29.5, "Yb": 17.6, "Mg": 7.0, "As": 41.3}}, "structure": {"cell": {"a": 4.417, "b": 17.741, "c": 6.972}, "sites": [["Ba", "4a", 0, 0.1977, 0], ["Yb", "4a", 0, 0.0252, 0.2906], ["Mg", "4a", 0, 0.4061, 0.1209], ["As", "4a", 0, 0.162, 0.5199], ["As", "4a", 0, 0.4468, 0.5011]], "relaxed_in": "r²SCAN+rVV10", "starting_structure": "a calculated one from the Open Quantum Materials Database"}, "ground_state": {"method": "r²SCAN+rVV10", "program": "our DFT code", "energy_above_hull_meV_per_atom": 0, "magnetic_order": "none"}, "notes_on_the_results": {"notes": ["The remaining notes are on the crystal's structure and ground state.", "r²SCAN puts ytterbium's filled 4f states too high, which often closes a gap. In that functional the crystal's electrons nearly fill whole bands, so the real one may well be a semiconductor.", "Spin–orbit coupling takes the ground state's density of states at the Fermi level from 0.30 to 1.69 per eV per atom. So large a change may come from a sharp peak, and is then unreliable."]}, "run_times": {"this_property": ["Our DFT code, r²SCAN+rVV10 single point with Bader charges (10 atoms, 360 k-points): 67 s on 16 vCPUs (Intel Xeon)."]}}